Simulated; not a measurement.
{"title": "Dissociative adsorption, on bare monoclinic ZrO₂(-111): Hf(NMe₂)₄ dissociates at its bond to NMe₂", "sort": "dissociative adsorption", "process": "Steps of this sort occur in chemical vapour and atomic layer deposition. These molecules and this surface are one of many combinations that were calculated for comparison, and need not be a working process.", "equation": "Hf(NMe₂)₄ → Hf(NMe₂)₃* + NMe₂*", "notation": "A star marks what is bound to the surface. NMe₂ is dimethylamido.", "surface": "bare monoclinic ZrO₂(-111)", "molecules": ["Hf(NMe₂)₄, tetrakis(dimethylamido)hafnium (TDMAH)"], "series": [{"series": "on several surfaces: Hf(NMe₂)₄ dissociates at its bond to NMe₂", "what_changes": "the surface", "here": "bare monoclinic ZrO₂(-111)"}, {"series": "on bare monoclinic ZrO₂(-111): M(NMe₂)₄ dissociates at its bond to NMe₂", "what_changes": "the central atom M", "here": "Hf"}, {"series": "on bare monoclinic ZrO₂(-111): HfL₄ dissociates at its bond to L", "what_changes": "the ligand L", "here": "NMe₂"}, {"series": "on bare monoclinic ZrO₂(-111): Hf(NMe₂)₄ loses one NMe₂ after another, the first as it arrives from the gas", "what_changes": "the number of ligands already lost", "here": 0}], "method": {"slab": "The slab was cut from the bulk crystal, with 3 trilayers, of which the lowest is held. Its back is bare and relaxed. The cell has r²SCAN+rVV10's own lattice constants. For this record DFT relaxed all but the 36 held atoms of the slab's 108 (Zr₃₆O₇₂), in a periodic cell of 11.97 by 12.18 Å at 114° (1.33 nm²) that is 27.5 Å high.", "dft": "Plane-wave PAW DFT in our DFT code, with a cutoff of 540 eV (around which the plane waves fade out), the Γ point alone, Gaussian smearing of 0.01 eV and a dipole correction. Each gas is one molecule in a box, at the same cutoff. Structures were converged on r²SCAN+rVV10's own forces, to 0.03 eV/Å unless a doubt says otherwise, by our optimiser, in which a learned potential only chooses the next point. Each energy is then a single point with a search for lower electronic states, magnetic ones included. The values in HSE06-D3(BJ), rev-vdW-DF2, RPBE and ωB97M-V are such single points on r²SCAN+rVV10's structures, and not those methods' own minima or saddles. RPBE has no dispersion term, so can put a state that dispersion binds, as it does a large adsorbed molecule, far too high.", "search": "Paths were searched with the potential PET-MAD (PET-MAD-S 1.6, learned from r²SCAN without spin), with D3(BJ) added. From 16 choices of reacting atoms it relaxed 288 poses with the bonds half made, tried to climb from 42 of them to saddles, and drove the bonds from 52 other starts, and found 34 paths, repeats included. The choices were of these sorts: with the molecule's Hf brought to an O atom bonded to two Zr, and its N to a Zr atom bonded to six O, across the bond between those; with the molecule's Hf brought to an O atom bonded to two Zr, and its N to a Zr atom bonded to six O; with the molecule's Hf brought to an O atom bonded to three Zr, and its N to a Zr atom bonded to six O, across the bond between those; with the molecule's Hf brought to an O atom bonded to three Zr, and its N to a Zr atom bonded to six O; with the molecule's Hf brought to an O atom bonded to four Zr, and its N to a Zr atom bonded to six O; with the molecule's Hf brought to an O atom bonded to four Zr, and its N to a Zr atom bonded to six O, across the bond between those. A second learned potential made 186 further searches for saddles and relaxed 200 poses of the adsorbed gas. 6 of the lowest paths were then tried in DFT. The record gives one that runs downhill from the gas if there is one, and otherwise the lowest, preferring those without side reactions. Each saddle has a negative curvature in DFT, and was followed down on both sides. A lower path, or another reaction altogether, may exist. Any barrier between the gas and the path's start wasn't searched for in DFT.", "zero_point_terms": "They are harmonic, from the vibrations of 17 atoms at and around the reacting bonds, with all the others held. Each is for r²SCAN+rVV10's own states, and needn't suit a method whose value is between others. None is given for a value whose free molecule isn't wholly among those atoms.", "warnings": "The optimiser's points go through the program's interface for dynamics, which can warn of a trajectory's energy whenever the search jumps to an unrelated structure. A real change of electronic state at a given structure shows against its single point, and is then listed as a doubt."}, "known_errors": ["This sort of step missed our check against measurements. Against 2 measured activation energies of water's and methanol's sticking on Si(001), with zero-point terms added, r²SCAN+rVV10 was off by 0.45 eV on average (123% of their mean size), and too low in each. On the same structures the error was 0.27 eV (74%) in HSE06-D3(BJ), 0.33 eV (92%) in rev-vdW-DF2, 0.15 eV (40%) in RPBE. An apparent activation energy of sticking is only a rough measure of the saddle's energy from the gas. No precursor was checked.", "In 97 random steps of this kind, searched with one potential, a second search with twice the tries found a path more than 0.1 eV lower, or one with no barrier, in 16, where barriers averaged 0.9 eV. Three slower ones hadn't ended, and neither search can find a mechanism that wasn't among its routes.", "On our structures, mostly of non-metals, VASP's single points repeated 133 of r²SCAN+rVV10's barriers to 0.008 eV on average (1% of their mean size), and 159 reaction energies to 0.012 eV (1%). A finer k-mesh moved such values by under 0.01 eV on average (under 1%), and by 0.17 eV at most.", "Energies are electronic ones, extrapolated to no smearing, with no zero-point, thermal or entropy terms and no spin–orbit coupling. They hold for this slab and coverage, and the slab's size wasn't varied for this case."], "doubts": ["Some of these results are doubtful; see the notes after them."], "reacting_bonds": {"site_and_mechanism": "with the molecule's Hf brought to an O atom bonded to two Zr, and its N to a Zr atom bonded to six O", "bonds_to_form": ["Hf109–O107", "N120–Zr92"], "bonds_to_break": ["Hf109–N120"]}, "outcome": "Two saddles were found on the path.", "values": [{"quantity": "barrier", "definition": "The energy of saddle 1 less that of the adsorbed complex. It's the path's largest rise from a minimum to a later saddle. The path itself starts 0.54 eV above the latter, and no barrier between those two was calculated.", "eV": {"r²SCAN+rVV10": 0.84, "HSE06-D3(BJ)": 0.89, "rev-vdW-DF2": 0.82, "RPBE": 1.1, "ωB97M-V": 0.91}, "agreement": "The slab's 4 methods with dispersion span 0.09 eV, or 11% of r²SCAN+rVV10's value.", "zero_point_term_to_add_eV": {"r²SCAN+rVV10": -0.01}}, {"quantity": "saddle's energy from the gas", "definition": "The energy of saddle 1 less that of the reactants apart. It's negative where the saddle lies below the gas's level.", "eV": {"r²SCAN+rVV10": -2.89, "HSE06-D3(BJ)": -3.09, "rev-vdW-DF2": -2.26, "RPBE": 1.1, "ωB97M-V": -3.2}, "agreement": "The slab's 4 methods with dispersion agree on the sign, and span 0.94 eV, or 33% of r²SCAN+rVV10's value. RPBE, without dispersion, has the opposite sign to r²SCAN+rVV10."}, {"quantity": "reverse barrier", "definition": "The energy of saddle 1 less that of the path's end. It's the largest such rise on the way back from the path's end.", "eV": {"r²SCAN+rVV10": 0.34, "HSE06-D3(BJ)": 0.43, "rev-vdW-DF2": 0.39, "RPBE": 0.68, "ωB97M-V": 0.29}, "agreement": "The slab's 4 methods with dispersion span 0.14 eV, or 41% of r²SCAN+rVV10's value.", "zero_point_term_to_add_eV": {"r²SCAN+rVV10": -0.02}}, {"quantity": "adsorption energy", "definition": "The energy of the adsorbed complex less that of the reactants apart. It's negative where the gas binds, before it reacts. Only places near the reacting sites were searched.", "eV": {"r²SCAN+rVV10": -3.73, "HSE06-D3(BJ)": -3.98, "rev-vdW-DF2": -3.08, "RPBE": 0.0, "ωB97M-V": -4.11}, "agreement": "The slab's 4 methods with dispersion agree on the sign, and span 1.03 eV, or 28% of r²SCAN+rVV10's value."}, {"quantity": "reaction energy", "definition": "The energy of the path's end less that of the reactants apart. It's negative where the step releases energy. The product is the minimum in which this path ends, and may not be the lowest.", "eV": {"r²SCAN+rVV10": -3.23, "HSE06-D3(BJ)": -3.53, "rev-vdW-DF2": -2.65, "RPBE": 0.42, "ωB97M-V": -3.49}, "agreement": "The slab's 4 methods with dispersion agree on the sign, and span 0.88 eV, or 27% of r²SCAN+rVV10's value. RPBE, without dispersion, has the opposite sign to r²SCAN+rVV10."}, {"quantity": "reaction energy to the lowest product found", "definition": "The same equation's energy, to the lowest product of a separate search over sites and conformers, which a learned potential proposed and DFT relaxed. No path to that product was calculated. This case's series take this value. Its route or site, before it relaxed: with the molecule's Hf brought to an O atom bonded to two Zr, and its N to a Zr atom bonded to six O. In it Zr92 is bonded to N111, O104, O85, O95, O102, O80 and O71; O107 is bonded to Hf109, Zr83 and Zr97; Hf109 is bonded to O107, N129, N120, N138, O100 and O86; N111 is bonded to C112, C110 and Zr92.", "eV": {"r²SCAN+rVV10": -4.01, "HSE06-D3(BJ)": -4.36, "rev-vdW-DF2": -3.37, "RPBE": -0.4, "ωB97M-V": -4.33}, "agreement": "The slab's 4 methods with dispersion agree on the sign, and span 0.99 eV, or 25% of r²SCAN+rVV10's value. RPBE, without dispersion, has the same sign as r²SCAN+rVV10."}], "notes": ["No rate is given, since the barrier or the vibrations that were calculated don't support one."], "states": {"about": "All of these are r²SCAN+rVV10's, unless a key names another method. An atom's number is its place in the cell, and a bonded neighbour is any atom within about 1.3 times the sum of the covalent radii, which at a saddle can be a mere contact. Energies count from the surface before the step, with any arriving gas far away. An imaginary wavenumber is from DFT's curvature along a direction that the optimiser's model gave, so its size is a lower limit. A slab's gap and edges are those of the whole thin slab at its k-points, surface states and underside included, so they aren't the material's own. Where a molecule has no bound empty level, its LUMO is a state of its box. The dipole is the whole cell's, and is positive where its positive end is on top.", "in_order": [{"state": "the surface before the step", "is": "a minimum", "bonded_neighbours_Å": {"Zr92": "O71 2.02, O104 2.08, O85 2.11, O95 2.17, O80 2.24, O102 2.24", "O107": "Zr97 1.98, Zr83 1.98"}, "bader_charges_e": {"Zr92": 2.65, "O107": -1.21}, "gap_eV": {"r²SCAN+rVV10": 4.17, "HSE06-D3(BJ)": 5.26}, "band_edges_from_the_vacuum_eV": {"r²SCAN+rVV10": {"highest_filled": -6.88, "lowest_empty": -2.71}, "HSE06-D3(BJ)": {"highest_filled": -7.57, "lowest_empty": -2.31}}, "dipole_e_Å": 0.0}, {"state": "the arriving gas", "is": "a molecule of HfC₈H₂₄N₄", "lengths_Å": {"Hf109–N120": 2.04}, "bonded_neighbours_Å": {"Hf109": "N111 2.03, N129 2.03, N138 2.04, N120 2.04", "N120": "C119 1.44, C121 1.45, Hf109 2.04"}, "bader_charges_e": {"Hf109": 2.4, "N120": -1.27}, "homo_lumo_gap_eV": {"r²SCAN+rVV10": 4.44, "HSE06-D3(BJ)": 4.79}}, {"state": "the adsorbed complex", "is": "a minimum off the path, the lowest that was found with the gas whole, which may lie at another site", "energy_eV": -3.73, "lengths_Å": {"Hf109–N120": 2.28, "Hf109–O107": 2.17, "N138–Zr97": 2.3}, "bonded_neighbours_Å": {"Zr97": "O94 2.07, O73 2.10, O76 2.17, O107 2.18, O103 2.18, O100 2.40, N138 2.30", "O107": "Zr83 2.07, Zr97 2.18, Hf109 2.17", "Hf109": "N111 2.05, N129 2.07, N138 2.22, N120 2.28, O107 2.17, O100 2.33", "N120": "C119 1.46, C121 1.47, Hf109 2.28, Zr93 2.35", "N138": "C139 1.46, C137 1.46, Hf109 2.22, Zr97 2.30"}, "bader_charges_e": {"Zr97": 2.65, "O107": -1.33, "Hf109": 2.55, "N120": -1.26, "N138": -1.27, "sum over the atoms from the gas": 0.1}, "gap_eV": {"r²SCAN+rVV10": 2.41, "HSE06-D3(BJ)": 3.35}, "dipole_e_Å": 0.33, "other_bonds_since_the_reactants": "Zr93–N120, Zr97–N138 and O100–Hf109 formed"}, {"state": "the path's start", "is": "a minimum", "energy_eV": -3.19, "lengths_Å": {"Hf109–O107": 2.1, "N120–Zr92": 4.14, "Hf109–N120": 2.04}, "other_bonds_since_the_reactants": "Zr89–N138 and Zr97–N129 formed"}, {"state": "saddle 1", "is": "a saddle", "energy_eV": -2.89, "lengths_Å": {"Hf109–O107": 2.07, "N120–Zr92": 2.96, "Hf109–N120": 2.22}, "angles_deg": {"N120–Hf109–O107": 83, "Hf109–N120–Zr92": 114}, "imaginary_wavenumber_per_cm": 38, "bonded_neighbours_Å": {"Zr92": "O104 2.07, O71 2.07, O85 2.13, O102 2.16, O80 2.24, O95 2.24", "O107": "Zr83 2.04, Zr97 2.27, Hf109 2.07", "Hf109": "O107 2.07, O94 2.36, N111 2.08, N120 2.22, N138 2.25, N129 2.34, C139 2.78", "N120": "C121 1.47, C119 1.47, Hf109 2.22"}, "bader_charges_e": {"Zr92": 2.66, "O107": -1.3, "Hf109": 2.51, "N120": -1.22, "sum over the atoms from the gas": 0.09}, "gap_eV": {"r²SCAN+rVV10": 2.5, "HSE06-D3(BJ)": 3.42}, "dipole_e_Å": 0.45, "other_bonds_since_the_reactants": "Zr89–N138, O94–Hf109 and Zr97–N129 formed"}, {"state": "intermediate 1", "is": "a minimum", "energy_eV": -3.04, "lengths_Å": {"Hf109–O107": 1.98, "N120–Zr92": 2.43, "Hf109–N120": 2.4}, "other_bonds_since_the_reactants": "Zr89–N138, O94–Hf109 and Zr97–N129 formed, and Zr97–O107 lengthened by over a fifth"}, {"state": "saddle 2", "is": "a saddle", "energy_eV": -2.96, "lengths_Å": {"Hf109–O107": 1.93, "N120–Zr92": 2.22, "Hf109–N120": 2.95}, "angles_deg": {"N120–Hf109–O107": 84, "Hf109–N120–Zr92": 108}, "imaginary_wavenumber_per_cm": 59, "bonded_neighbours_Å": {"Zr92": "O104 2.10, O85 2.15, O102 2.18, O95 2.25, O80 2.26, O71 2.26, N120 2.22", "O107": "Hf109 1.93, Zr83 2.07, Zr97 2.48", "Hf109": "O107 1.93, O94 2.41, N111 2.05, N138 2.23, N129 2.26, C139 2.84", "N120": "C121 1.46, C119 1.47, Zr92 2.22"}, "bader_charges_e": {"Zr92": 2.66, "O107": -1.29, "Hf109": 2.5, "N120": -1.22, "sum over the atoms from the gas": 0.08}, "gap_eV": {"r²SCAN+rVV10": 2.8, "HSE06-D3(BJ)": 3.73}, "dipole_e_Å": 0.61, "other_bonds_since_the_reactants": "Zr89–N138, O94–Hf109 and Zr97–N129 formed, and Zr97–O107 parted"}, {"state": "the path's end", "is": "a minimum", "energy_eV": -3.23, "lengths_Å": {"Hf109–O107": 1.91, "N120–Zr92": 2.11, "Hf109–N120": 4.18}, "bonded_neighbours_Å": {"Zr92": "N120 2.11, O104 2.13, O85 2.14, O102 2.20, O95 2.24, O71 2.30, O80 2.33", "O107": "Hf109 1.91, Zr83 2.11, Zr97 2.42", "Hf109": "O107 1.91, O94 2.29, N111 2.04, N129 2.16, N138 2.22, C139 2.77", "N120": "C121 1.45, C119 1.45, Zr92 2.11"}, "bader_charges_e": {"Zr92": 2.63, "O107": -1.28, "Hf109": 2.48, "N120": -1.21, "sum over the atoms from the gas": 0.11}, "gap_eV": {"r²SCAN+rVV10": 2.4, "HSE06-D3(BJ)": 3.29}, "dipole_e_Å": 0.59, "other_bonds_since_the_reactants": "Zr89–N138, O94–Hf109 and Zr97–N129 formed, and Zr97–O107 parted"}]}, "structures": {"about": "Positions in Å of the reacting groups and the atoms that hold them, with the vacuum along +z. The slab is periodic in its plane, so two bonded atoms may be printed a cell apart. The minima and saddles are r²SCAN+rVV10's.", "the path's start": "O71 5.24 10.35 11.66; O80 3.13 11.18 12.87; Zr83 2.15 9.22 13.30; O85 7.24 11.27 13.63; Zr89 2.71 13.17 13.53; Zr92 5.21 10.71 13.64; O94 0.71 12.62 13.83; O95 6.48 8.93 13.96; Zr97 -0.61 10.99 13.99; O102 4.70 12.71 14.21; O104 4.02 9.14 14.29; O107 1.26 10.23 14.84; Hf109 1.50 11.42 16.56; C110 1.57 11.04 19.69; N111 1.13 11.87 18.57; C112 0.24 12.88 19.13; H113 2.15 11.63 20.42; H114 0.71 10.63 20.24; H115 2.18 10.21 19.35; H116 -0.53 12.44 19.77; H117 -0.27 13.46 18.36; H118 0.80 13.59 19.76; C119 4.15 10.60 17.78; N120 2.98 10.13 17.08; C121 2.95 8.68 17.04; H122 5.07 10.40 17.20; H123 4.10 11.67 17.98; H124 4.28 10.09 18.75; H125 2.17 8.32 16.37; H126 2.77 8.26 18.05; H127 3.91 8.27 16.69; C128 -0.70 9.61 16.89; N129 -0.71 10.96 16.29; C130 -1.82 11.69 16.92; H131 0.01 8.96 16.39; H132 -1.69 9.14 16.81; H133 -0.45 9.67 17.96; H134 -1.81 12.74 16.66; H135 -2.79 11.28 16.60; H136 -1.77 11.58 18.01; C137 3.56 13.87 16.63; N138 2.39 13.35 15.91; C139 1.25 14.22 16.30; H140 4.44 13.26 16.43; H141 3.78 14.91 16.32; H142 3.38 13.90 17.71; H143 0.28 13.72 16.10; H144 1.27 14.43 17.37; H145 1.25 15.18 15.77", "saddle 1": "O71 5.23 10.36 11.71; O80 3.13 11.22 12.91; Zr83 2.15 9.21 13.27; O85 7.20 11.29 13.61; Zr89 2.77 13.25 13.48; Zr92 5.15 10.73 13.75; O94 0.86 12.60 14.16; O95 6.48 8.95 14.07; Zr97 -0.62 10.97 14.01; O102 4.73 12.81 14.15; O104 4.02 9.04 14.12; O107 1.30 10.14 14.87; Hf109 1.67 11.69 16.18; C110 1.84 10.72 19.09; N111 1.55 11.87 18.25; C112 1.07 12.93 19.11; H113 2.75 10.86 19.69; H114 1.02 10.53 19.79; H115 1.96 9.81 18.50; H116 0.31 12.56 19.81; H117 0.62 13.75 18.56; H118 1.88 13.36 19.73; C119 4.77 11.40 17.03; N120 3.67 10.75 16.31; C121 3.68 9.35 16.76; H122 5.64 10.73 17.08; H123 5.10 12.30 16.52; H124 4.51 11.67 18.07; H125 2.81 8.80 16.39; H126 3.70 9.29 17.86; H127 4.58 8.82 16.42; C128 -0.65 9.81 16.96; N129 -0.59 11.11 16.27; C130 -1.54 11.98 16.98; H131 0.06 9.10 16.52; H132 -1.65 9.37 16.88; H133 -0.42 9.93 18.03; H134 -1.55 12.99 16.57; H135 -2.57 11.60 16.89; H136 -1.30 12.02 18.05; C137 3.62 14.38 16.54; N138 2.52 13.74 15.79; C139 1.29 14.44 16.21; H140 4.58 14.02 16.18; H141 3.58 15.47 16.42; H142 3.57 14.15 17.61; H143 0.41 13.77 16.29; H144 1.41 14.89 17.19; H145 1.03 15.27 15.53", "saddle 2": "O71 5.21 10.32 11.69; O80 3.14 11.20 12.95; Zr83 2.19 9.18 13.24; O85 7.21 11.30 13.64; Zr89 2.76 13.24 13.49; Zr92 5.14 10.74 13.90; O94 0.84 12.54 14.13; O95 6.48 8.94 14.06; Zr97 -0.66 10.99 13.96; O102 4.72 12.87 14.12; O104 4.00 9.00 14.16; O107 1.42 10.06 14.95; Hf109 1.67 11.55 16.16; C110 1.84 9.85 18.83; N111 1.91 11.12 18.14; C112 2.11 12.18 19.11; H113 2.77 9.66 19.39; H114 1.02 9.82 19.56; H115 1.70 9.02 18.13; H116 1.32 12.18 19.88; H117 2.10 13.16 18.64; H118 3.07 12.07 19.63; C119 5.52 11.54 16.79; N120 4.52 10.78 16.04; C121 4.34 9.52 16.77; H122 6.36 10.89 17.08; H123 5.95 12.36 16.20; H124 5.11 11.96 17.72; H125 3.45 8.99 16.45; H126 4.25 9.72 17.84; H127 5.21 8.85 16.65; C128 -0.78 9.90 16.95; N129 -0.55 11.20 16.29; C130 -1.40 12.16 17.01; H131 -0.13 9.13 16.53; H132 -1.82 9.58 16.82; H133 -0.59 9.98 18.03; H134 -1.39 13.14 16.55; H135 -2.45 11.83 17.00; H136 -1.09 12.24 18.06; C137 3.66 14.23 16.54; N138 2.51 13.60 15.87; C139 1.32 14.37 16.30; H140 4.58 13.74 16.25; H141 3.71 15.30 16.28; H142 3.59 14.17 17.63; H143 0.39 13.82 16.10; H144 1.33 14.56 17.38; H145 1.26 15.35 15.81", "the path's end": "O71 5.20 10.32 11.68; O80 3.13 11.19 13.00; Zr83 2.20 9.19 13.28; O85 7.24 11.28 13.62; Zr89 2.77 13.22 13.54; Zr92 5.20 10.72 13.95; O94 0.78 12.58 14.17; O95 6.47 8.88 13.88; Zr97 -0.72 10.97 13.91; O102 4.74 12.86 14.14; O104 3.97 9.02 14.31; O107 1.28 10.08 14.96; Hf109 1.37 11.58 16.14; C110 2.02 9.46 18.29; N111 1.93 10.88 17.97; C112 2.17 11.67 19.16; H113 3.00 9.22 18.72; H114 1.26 9.16 19.02; H115 1.89 8.85 17.39; H116 1.50 11.38 19.98; H117 2.01 12.74 18.96; H118 3.20 11.56 19.52; C119 6.51 11.38 16.63; N120 5.44 10.61 16.04; C121 5.22 9.44 16.86; H122 7.45 10.79 16.67; H123 6.72 12.29 16.07; H124 6.28 11.66 17.67; H125 4.31 8.91 16.56; H126 5.11 9.71 17.92; H127 6.07 8.73 16.80; C128 -1.03 10.05 17.04; N129 -0.76 11.31 16.33; C130 -1.60 12.35 16.94; H131 -0.42 9.24 16.65; H132 -2.09 9.77 16.92; H133 -0.82 10.16 18.11; H134 -1.45 13.32 16.48; H135 -2.66 12.12 16.83; H136 -1.38 12.43 18.02; C137 3.83 13.65 16.69; N138 2.59 13.42 15.93; C139 1.56 14.33 16.45; H140 4.55 12.86 16.47; H141 4.28 14.63 16.44; H142 3.65 13.67 17.77; H143 0.54 13.95 16.25; H144 1.63 14.44 17.54; H145 1.59 15.34 16.01"}, "notes_on_the_results": {"doubts": ["The path's start lies 0.54 eV above the adsorbed complex. No path up to it was converged, so a higher saddle may lie there. Or a much easier way may start from that complex."]}, "run_times": ["search for the step's paths with the learned potential PET-MAD and D3(BJ) (145 atoms): 21,867 s on 16 vCPUs (AMD EPYC).", "first guesses at the step's saddles with the learned potential PET-MAD and D3(BJ) (145 atoms): 1,181 s on 16 vCPUs (AMD EPYC).", "searches for saddles and their ends with a learned potential, and not DFT, 3 runs (145 atoms): 23 to 380 s each on one shared H100.", "turning groups about their bonds, with no energies: 3 s on 4 vCPUs (AMD EPYC).", "relaxations with a learned potential, and not DFT, 2 runs (145 atoms): 45 to 72 s each on one shared H100.", "checks of the proposed structures with the learned potential PET-MAD and D3(BJ), 2 runs (145 atoms): 59 to 716 s each on 8 vCPUs (AMD EPYC).", "r²SCAN+rVV10 relaxation in our DFT code, with the learned potential PET-MAD choosing the steps, 7 runs (108 to 145 atoms): 43 to 128 s each on 16 vCPUs (AMD EPYC, Intel Xeon).", "r²SCAN+rVV10 single point in our DFT code, with a search for lower electronic states, 12 runs (108 to 145 atoms): 131 to 212 s each on 16 vCPUs (AMD EPYC, Intel Xeon).", "r²SCAN+rVV10 relaxation of a molecule in our DFT code, with the learned potential PET-MAD choosing the steps (37 atoms): 97 s on 16 vCPUs (AMD EPYC).", "r²SCAN+rVV10 single point of a molecule in our DFT code, with a search for lower electronic states (37 atoms): 53 s on 16 vCPUs (AMD EPYC).", "r²SCAN+rVV10 search for saddles and their ends in our DFT code, with the learned potential PET-MAD choosing the steps (145 atoms): 1,807 s on 16 vCPUs (AMD EPYC).", "search for the lowest product with the learned potential PET-MAD and D3(BJ) (145 atoms): 1,167 s on 16 vCPUs (AMD EPYC).", "rev-vdW-DF2 single point in our DFT code, with a search for lower electronic states, 2 runs (108 to 145 atoms): 53 to 86 s each on 16 vCPUs (AMD EPYC).", "RPBE single point in our DFT code, with a search for lower electronic states, 2 runs (108 to 145 atoms): 44 to 75 s each on 16 vCPUs (AMD EPYC).", "HSE06-D3(BJ) single point in our DFT code, with a search for lower electronic states, 2 runs (108 to 145 atoms): 18 to 20 s each on one H200.", "ωB97M-V single point in our DFT code, with a search for lower electronic states, 2 runs (108 to 145 atoms): 39 to 42 s each on one H200.", "rev-vdW-DF2 single point of a molecule in our DFT code, with a search for lower electronic states (37 atoms): 39 s on 16 vCPUs (AMD EPYC).", "RPBE single point of a molecule in our DFT code, with a search for lower electronic states (37 atoms): 22 s on 16 vCPUs (AMD EPYC).", "HSE06-D3(BJ) single point of a molecule in our DFT code, with a search for lower electronic states (37 atoms): 14 s on one H200.", "ωB97M-V single point of a molecule in our DFT code, with a search for lower electronic states (37 atoms): 29 s on one H200.", "rev-vdW-DF2 single points on 4 structures in our DFT code, with a search for lower electronic states (145 atoms): 439 s on 16 vCPUs (AMD EPYC).", "RPBE single points on 4 structures in our DFT code, with a search for lower electronic states (145 atoms): 218 s on 16 vCPUs (AMD EPYC).", "HSE06-D3(BJ) single points on 4 structures in our DFT code, with a search for lower electronic states (145 atoms): 86 s on one H200.", "ωB97M-V single points on 4 structures in our DFT code, with a search for lower electronic states (145 atoms): 173 s on one H200.", "r²SCAN+rVV10 force constants by finite differences in our DFT code, 6 runs (37 to 145 atoms): 436 to 1,510 s each on 16 vCPUs (AMD EPYC, Intel Xeon)."]}